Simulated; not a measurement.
{"formula": "Sr2CrSbO6", "space_group": "I4/m", "property": "electric field gradients and quadrupole couplings", "method": {"name": "r²SCAN+U (U = 1 eV on Cr)", "program": "dft", "known_error": "In our tests on 74 crystals, none a known magnet or with a U, 83 quadrupole couplings lay typically 10% from the measured ones, but small ones can be far off, and in four salts with nearly degenerate d orbitals Fe's Mössbauer splittings were mostly 1.6 to 3 times too large."}, "notes": ["The gradients are for atoms at rest. Vzz is the tensor's principal value of largest size. A coupling is the size of eQVzz/h, for the isotope's tabulated quadrupole moment Q (Stone, IAEA, INDC(NDS)-0833, 2021). A site's number counts its element's sites in the structure's order.", "Spin–orbit coupling is left out, which can move the gradients at and beside Sb. In our tests it moved some heavy elements' by next to nothing, and Bi's in Bi₂Se₃ by over half.", "The gradients are those of the magnetic state, whose order, uneven filling of the orbitals or slight distortion can give a site a gradient or an asymmetry that the structure's symmetry forbids. Where it makes a site's atoms differ, the largest is given. An NQR line leaves out the hyperfine field of that order, which would split it.", "The remaining notes are on the crystal's structure and ground state.", "In our tests on oxides, the gap in r²SCAN with a U missed measured ones by 0.5 eV on average, and was about as often too wide as too narrow.", "r²SCAN+U can choose the wrong magnetic order, or give one to a crystal that really has none."], "values": {"sites": {"Sr": {"Vzz_1e21_V_per_m2": -3.71, "asymmetry": 0.0, "isotope": "87Sr", "quadrupole_coupling_size_MHz": 27.3, "highest_NQR_line_MHz": 4.56}, "Cr": {"Vzz_1e21_V_per_m2": 0.56, "asymmetry": 0.0, "isotope": "53Cr", "quadrupole_coupling_size_MHz": 2.04, "highest_NQR_line_MHz": 1.02}, "Sb": {"Vzz_1e21_V_per_m2": 1.53, "asymmetry": 0.0, "Vzz_axis": "along c (towards a neighbouring O)", "isotope": "121Sb", "quadrupole_coupling_size_MHz": 20.1, "highest_NQR_line_MHz": 6.03}, "O1": {"Vzz_1e21_V_per_m2": 10.1, "asymmetry": 0.0, "isotope": "17O", "quadrupole_coupling_size_MHz": 6.24, "highest_NQR_line_MHz": 1.87}, "O2": {"Vzz_1e21_V_per_m2": 10.1, "asymmetry": 0.02, "isotope": "17O", "quadrupole_coupling_size_MHz": 6.27, "highest_NQR_line_MHz": 1.88}}}, "structure": {"cell": {"a": 5.545, "c": 7.963}, "sites": [["Sr", "4d", 0, 0.5, 0.25], ["Cr", "2a", 0, 0, 0], ["Sb", "2b", 0, 0, 0.5], ["O", "4e", 0, 0, 0.2514], ["O", "8h", 0.2138, 0.289, 0]], "relaxed_in": "r²SCAN+U (U = 1 eV on Cr)", "starting_structure": "a calculated one from the Materials Project"}, "ground_state": {"method": "r²SCAN+U", "program": "dft", "energy_above_hull_meV_per_atom": 0, "magnetic_order": "antiferromagnetic"}, "notes_on_the_results": {"notes": ["By Löwdin's projections, Sb's p orbital along the axis of Vzz holds 0.59 electrons, and the two across it 0.59 each on average. These counts move charge from anions to cations, so they compare only between sites with like neighbours, and to about 0.03 electron. In our tests an imbalance of under 0.2 electron followed the gradient poorly."]}, "run_times": {"this_property": ["r²SCAN+U single point with electric field gradients (20 atoms, 150 k-points, spin-polarised): 25 s on 16 vCPUs (AMD EPYC).", "r²SCAN+U single point (20 atoms, 150 k-points, spin-polarised): 20 s on 16 vCPUs (AMD EPYC).", "Together these used 12 vCPU-minutes."]}}